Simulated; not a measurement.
{"formula": "La2MgAl", "space_group": "P4/mmm", "property": "Bader charges", "method": {"name": "r²SCAN, with Bader's analysis of the density", "program": "our DFT code", "known_error": "In our tests on over 100 crystals, our DFT code's and VASP's mean charges of an element differed by 0.01 e in the median, and by about 0.3 e at most, in perchlorates, where our DFT code's match a calculation with all the electrons."}, "notes": ["A Bader charge is not an oxidation state: in a salt it's usually smaller, and in an alloy it also counts how the atoms share the space.", "Our own script averages the atoms' charges, and gives any maximum of the density on a bond between two like atoms of a non-metal or metalloid to those atoms.", "Electrons between the atoms, as in an electride, count as an atom's unless the density has a maximum there."], "caution": "The crystal's structure or ground state is in some doubt; see the notes after the results.", "structure": {"cell": {"a": 3.847, "c": 8.009}, "sites": [["La", "2g", 0, 0, 0.2682], ["Mg", "1c", 0.5, 0.5, 0], ["Al", "1d", 0.5, 0.5, 0.5]], "relaxed_in": "r²SCAN", "starting_structure": "a calculated one from the Alexandria database"}, "values": {"mean_charges_e": {"La": 0.93, "Mg": -0.46, "Al": -1.4}, "mean_basin_volumes_Å3": {"La": 28.5, "Mg": 28.7, "Al": 32.8}}, "ground_state": {"method": "r²SCAN", "program": "our DFT code", "energy_above_hull_meV_per_atom": 38, "magnetic_order": "none"}, "notes_on_the_results": {"notes": ["The remaining notes are on the crystal's structure and ground state.", "Another structure of this formula, one from the Materials Project in space group Fm-3m, lies 14 meV per atom below the crystal."]}, "run_times": {"this_property": ["Our DFT code, r²SCAN single point with Bader charges (4 atoms, 1,728 k-points): 18 s on 4 vCPUs (AMD EPYC)."]}}